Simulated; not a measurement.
{"material": "amorphous Al₅₅Hf₃₅Si₁₀ oxide", "nominal_atomic_percent": {"Al": 20.18, "Hf": 12.84, "O": 63.3, "Si": 3.67}, "how_its_cells_were_made": "The learned potential PET-MAD-S 1.6 cooled 6 melts of about 100 atoms (starting temperature 4100 to 4400 K) at 91 to 97 K/ps, with its pressure corrected to DFT's, to 45% of their starting temperature, and then to 300 K in a few ps. VASP, in r²SCAN+rVV10 without spin, then relaxed each glass's atoms and volume at 0 K. Springs kept the hot anions from pairing. So fast a quench leaves more disorder than a real glass has, and the composition may really crystallise or unmix.", "cells": 6, "density": {"method": "The volume that VASP's r²SCAN+rVV10 gave after the learned potential's quench.", "known_error": "It was 4% from the measured density (root mean square) in 45 oxide glasses and dense films.", "g_per_cm3": 5.8}, "thermal_conductivity": {"method": "Calculated by the harmonic theory of Allen and Feldman, in r²SCAN+rVV10 without spin, by our plane-wave PAW DFT code. That relaxed each cell's atoms again at its volume, to 0.003 eV/Å, and found its force constants by perturbation theory, at 500 eV and Γ. They were interpolated to 4×4×4 wavevectors, with the long-ranged forces of the Born charges. A mode's diffusivity sums its couplings to the others by the heat flux, and we gave that sum's delta function a Gaussian's standard deviation of 1.4 meV, which is four spacings of the lower half of the modes. The modes have Bose–Einstein statistics, and the structure is frozen at every temperature. Anharmonicity, the long free paths of sound waves, any electrons' heat and a film's interfaces are left out.", "known_error": "It usually reads low, and it failed its check on films. For about 55 bulk oxide glasses at room temperature, it gave a median 0.8 of the measured value, and 0.65 to 1.1 for eight in ten. About a quarter of those were measured as diffusivities, which we multiplied by our own heat capacities. For 19 oxide and nitride films the median was 0.8 too, but that range was 0.5 to 1.6, and it predicted the changes between one laboratory's films no better than assuming none. In–Zn and In–Ga–Zn oxides read 0.45 to 0.75, and no oxide of Hf or Zr could be checked. Other temperatures are nearly unchecked, and the cold values can be much lower still, as Si₃N₄'s was at 100 K.", "numerical_tests": "In tests on three to fourteen oxide cells each, other k-points, a higher cutoff or HSE06 moved the value at 300 K by under 2%. Twice the atoms moved Al₂O₃'s by 2%, and SiO₂'s by −1 ± 8%. VASP's force constants, with our own sum, agreed within 3% in two cells.", "cautions": ["Some of these results are doubtful; see the notes after them."], "at_300_k_w_per_m_k": 0.932, "its_standard_error_over_the_cells": 0.01, "by_cell_at_300_k_w_per_m_k": {"1": 0.952, "2": 0.863, "3": 0.945, "4": 0.951, "5": 0.94, "6": 0.944}, "thermal_diffusivity_at_300_k_mm2_per_s": 0.375, "by_temperature_w_per_m_k": {"100 K": 0.375, "150 K": 0.57, "200 K": 0.727, "250 K": 0.845, "300 K": 0.932, "400 K": 1.05, "500 K": 1.11, "600 K": 1.15}, "notes_on_the_results": {"cautions": ["In cell 5, some interpolated modes away from Γ are imaginary, and are left out."]}}, "minimum_thermal_conductivity": {"method": "Cahill and Pohl's formula, for comparison, with the speeds of sound from Voigt's averages of VASP's r²SCAN+rVV10 elastic constants. For those a learned potential proposed how the ions follow a strain.", "known_error": "For about 75 oxides and nitrides, the value at 300 K was a median 1.0 times the measured one, and 0.7 to 1.6 for eight in ten. Such cells' Young's moduli average about a fifth under the measured ones, so the speeds are probably a tenth low.", "longitudinal_and_transverse_speeds_km_per_s": [6.0, 3.22], "at_300_k_w_per_m_k": 1.2, "at_high_temperature_w_per_m_k": 1.4}, "thermodynamics": {"method": "Our harmonic sums over the same r²SCAN+rVV10 modes of our DFT code, at constant volume.", "known_error": "They weren't checked against measurements. They leave out anharmonicity, expansion, the glass transition and the configurational entropy.", "heat_capacity_j_per_g_k": {"100 K": 0.146, "150 K": 0.238, "200 K": 0.317, "250 K": 0.38, "300 K": 0.429, "400 K": 0.495, "500 K": 0.535, "600 K": 0.56}, "vibrational_entropy_at_300_k_j_per_k_and_mole_of_atoms": 15.8, "zero_point_energy_mev_per_atom": 83.5}, "vibrations": {"method": "Our sums over the same harmonic r²SCAN+rVV10 modes and Allen–Feldman diffusivities of our DFT code, with the cells pooled. A participation ratio is 1 where all atoms share a mode's energy equally.", "known_error": "They weren't checked against measurements. In four cells of various glasses, VASP's wavenumbers agreed within about 5 cm⁻¹ (root mean square). So small a cell describes the lowest band poorly, and overstates a localised mode's participation ratio.", "columns": ["per cent of the modes", "their mean diffusivity in mm²/s", "per cent of the conductivity at 300 K", "their mean participation ratio at Γ", "per cent of the infrared intensity at Γ, by the Born charges of every cell"], "by_wavenumber_per_cm": {"0 to 100": [5.6, 0.633, 13.8, 0.16, 0.6], "100 to 200": [13.2, 0.394, 19.5, 0.28, 3.2], "200 to 300": [13.9, 0.381, 18.3, 0.44, 7.8], "300 to 400": [14.5, 0.38, 17.2, 0.43, 12.6], "400 to 500": [13.3, 0.36, 12.9, 0.42, 16.8], "500 to 600": [11.7, 0.32, 8.5, 0.37, 18.3], "600 to 700": [9.5, 0.28, 4.9, 0.32, 14.0], "700 to 800": [7.4, 0.262, 2.9, 0.25, 10.1], "800 to 900": [5.6, 0.204, 1.3, 0.14, 7.7], "900 to 1000": [3.2, 0.144, 0.4, 0.08, 4.6], "1000 to 1100": [1.6, 0.085, 0.1, 0.04, 3.2], "1100 to 1200": [0.3, 0.063, 0.0, 0.02, 0.9]}}, "dielectric_response": {"method": "Perturbation theory in r²SCAN+rVV10 by our DFT code, on a shifted 2×2×2 mesh, with the ions' part from the harmonic modes at Γ. One soft mode can dominate that part in a cell, so these are medians over every cell.", "known_error": "These weren't themselves checked against measurements. In 356 oxide cells both constants were a median 2% above those of a method in VASP, whose static constant erred by about 25% against measured oxides. That one was 1.6 to 1.8 times too high for five of nine films with much La or Zr, and only 0.4 to 0.6 of the four highest measured constants, those of Nb₂O₅, SrTa₂O₆, LaLuO₃ and a bismuth borate.", "electronic_dielectric_constant": 3.39, "static_dielectric_constant": 12.2, "mean_born_charges_e": {"Al": 2.94, "Hf": 4.66, "O": -2.08, "Si": 3.4}}, "run_times": ["r²SCAN+rVV10 relaxation, perturbation theory with a field and Allen–Feldman sums in our DFT code, 6 runs (98 to 101 atoms): 359 to 573 s each on 16 vCPUs (AMD EPYC)."]}